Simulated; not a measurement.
{"formula": "CdGa2Se4", "space_group": "I-4", "property": "surface energy and band edges", "of": {"face": "(1 0 0)", "termination": "Se, with Se at 0.20 Å and CdGa2 at 1.58 Å beneath it as cut"}, "method": {"name": "r²SCAN+rVV10 on a slab, with HSE06 for the band edges that are marked so", "program": "dft", "known_error": "In our tests on ten faces, ionisation energies were on average 0.4 eV off in HSE06 and 0.8 in r²SCAN, and up to 1.1 and 1.7 too low (MgO), and seven faces' affinities 0.3 and 0.4 eV off on average, and up to 0.9 and 1.2; the surface energy is untested."}, "notes": ["The band edges are the crystal's own, and leave out the face's states in the gap.", "The cut isn't flat, but goes round some atoms.", "The cut breaks 3.2 Cd–Se (2.64 Å) and 3.2 Ga–Se (2.41 Å) bonds per nm², for the two new faces together.", "The slab is bare and stoichiometric. A learned potential (PET-OMat) chose its cut and starting positions, from which r²SCAN+rVV10 relaxed it, with its middle held. A reconstruction may have been missed.", "The remaining notes are on the crystal's structure and ground state.", "The gap in r²SCAN+rVV10 is typically 20 to 30% too narrow, by our tests."], "caution": "The crystal's structure or ground state is in some doubt; see the notes after the results.", "structure": {"cell": {"a": 5.764, "c": 10.745}, "sites": [["Cd", "2a", 0, 0, 0], ["Ga", "2b", 0, 0, 0.5], ["Ga", "2c", 0, 0.5, 0.25], ["Se", "8g", 0.2399, 0.2251, 0.3611]], "relaxed_in": "r²SCAN+rVV10", "starting_structure": "a measured one from the Crystallography Open Database", "slab": {"atoms": 42, "thickness_A": 17.3, "surface_cell": {"a": 5.76, "b": 10.75, "gamma": 90.0}}}, "values": {"surface_energy_J_per_m2": 0.64, "ionisation_energy_eV": 6.78, "electron_affinity_eV": 4.82, "ionisation_energy_hse06_eV": 7.08, "electron_affinity_hse06_eV": 4.64, "gap_at_face_eV": 1.29, "filled_surface_states_above_valence_top_eV": 0.66, "tensile_surface_stress_averaged_over_directions_N_per_m": 0.0, "outer_atoms_move_out_from_slab_middle_A": {"Se": 0.17}}, "ground_state": {"method": "r²SCAN+rVV10", "program": "dft", "energy_above_hull_meV_per_atom": 0, "magnetic_order": "none"}, "notes_on_the_results": {"notes": ["The remaining notes are on the crystal's structure and ground state.", "Only estimates put some other structures of this formula higher, so one may still be lower. They rest partly on a stored DFT result in the DFT code's r²SCAN+D4, shifted by a fit to the scale of the DFT code's r²SCAN+rVV10, and partly on a structure that a learned potential relaxed, and DFT didn't."]}, "run_times": {"this_property": ["The learned potential PET-OMat, first guess at the structure, which DFT may not use (7 atoms): 10 s on 4 vCPUs (Intel Xeon).", "The learned potential PET-OMat, screening and relaxations of candidate slabs, 6 runs (at most 128 atoms): from 60 s (1 face) to 3.5 min (13 faces) on 16 vCPUs, summing to 9.6 min.", "r²SCAN+rVV10 single point, 17 runs: from 10 s (7 atoms, 64 k-points) to 15 min (63 atoms, 8 k-points, cell with vacuum) on 4 vCPUs, summing to 35 min.", "r²SCAN+rVV10 single point, 19 runs: from 20 s (7 atoms, 1,296 k-points) to 7.9 min (84 atoms, 35 k-points, cell with vacuum) on 16 vCPUs, summing to 42 min.", "r²SCAN+rVV10 single point, 2 runs: 6 s (14 atoms, 660 k-points) and 18 s (126 atoms, 20 k-points, cell with vacuum) on one H100 GPU.", "r²SCAN+rVV10 relaxation in a fixed cell, 6 runs (cell with vacuum): from 60 s (63 atoms, 6 k-points, 7 steps) to 3.1 min (84 atoms, 4 k-points, 6 steps) on 16 vCPUs, summing to 9.5 min.", "r²SCAN+rVV10 single point with band energies, 3 runs (cell with vacuum): from 1.7 min (42 atoms, 8 k-points, bands at 18 k-points) to 9.5 min (84 atoms, 6 k-points, bands at 17 k-points) on 16 vCPUs, summing to 15 min.", "r²SCAN+rVV10 single point with band energies (7 atoms, 4×4×4 k-mesh, bands at 1 k-point): 5 s on 4 vCPUs (Intel Xeon 6975P-C).", "HSE06 single point (7 atoms, 4×4×4 k-mesh): 20 s on 16 vCPUs (AMD EPYC).", "HSE06 single point, 3 runs (cell with vacuum): from 2.1 min (28 atoms, 6 k-points) to 2.5 min (56 atoms, 2 k-points) on 16 vCPUs (Intel Xeon), summing to 6.9 min.", "Together these used 25 vCPU-hours and 24 s of an H100.", "These runs were for 9 cuts of its faces together."]}}